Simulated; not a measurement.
{"formula": "Hf2TaSi2", "space_group": "P4/mbm", "property": "Bader charges", "method": {"name": "r²SCAN, with Bader's analysis of the density", "program": "our DFT code", "known_error": "In our tests on over 100 crystals, our DFT code's and VASP's mean charges of an element differed by 0.01 e in the median, and by about 0.3 e at most, in perchlorates, where our DFT code's match a calculation with all the electrons."}, "notes": ["A Bader charge is not an oxidation state: in a salt it's usually smaller, and in an alloy it also counts how the atoms share the space.", "Our own script averages the atoms' charges, and gives any maximum of the density on a bond between two like atoms of a non-metal or metalloid to those atoms.", "Electrons between the atoms, as in an electride, count as an atom's unless the density has a maximum there.", "The values leave out spin–orbit coupling."], "values": {"mean_charges_e": {"Hf": 1.38, "Ta": 0.3, "Si": -1.53}, "mean_basin_volumes_Å3": {"Hf": 14.1, "Ta": 19.0, "Si": 19.1}}, "structure": {"cell": {"a": 6.795, "c": 3.703}, "sites": [["Hf", "4g", 0.1751, 0.6751, 0], ["Ta", "2b", 0, 0, 0.5], ["Si", "4h", 0.3745, 0.8745, 0.5]], "relaxed_in": "r²SCAN", "starting_structure": "a calculated one, made by putting other elements into a structure from the Materials Project or the Crystallography Open Database and relaxing it with the learned potential PET-OMat"}, "ground_state": {"method": "r²SCAN", "program": "our DFT code", "energy_above_hull_meV_per_atom": 0, "magnetic_order": "none"}, "run_times": {"this_property": ["Our DFT code, r²SCAN single point with Bader charges (10 atoms, 504 k-points): 38 s on 4 vCPUs (AMD EPYC)."]}}